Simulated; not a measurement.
{"material": "monolayer GeS on Pb(111)", "family": "contacts to monolayer semiconductors", "design": {"channel": "GeS", "contact": "Pb", "face": null}, "system": "monolayer GeS on Pb(111)", "channel": "GeS", "contact": "Pb", "contact_structure": "fcc", "contact_face": "(111)", "method": "One unstrained sheet on a slab of the contact, relaxed in r²SCAN+rVV10 by our DFT code, with 0.1 eV of Gaussian smearing, from a structure that the learned potential PET-MAD had chosen and relaxed. The free sheet's HSE06 band edges, with spin–orbit shifts from r²SCAN in VASP, are placed by the electrostatic potential at the sheet's innermost atoms. The values are the cells' weighted mean.", "check_against_measurements": {"summary": "Against published spectra of 18 monolayers on clean conductors (such as those of Bruix et al.), hole barriers were 0.20 eV off (root mean square, and 0.64 at worst), and the change from one channel to another 0.13 eV off, while three monolayer transistors' electron barriers (Xing et al. and Liu et al.) were 0.16 to 0.63 eV under the calculated ones. The change from one contact to another is much less sure: in those spectra it was 0.23 eV off, no better than predicting no change (0.20), and in devices, mostly of thicker flakes that were calculated as one sheet, it was 0.34 eV off against 0.42, a gain that rests on one laboratory's series, with only 5 of 14 large calculated changes measured at half their size or more. One more measured contact gave no result, as its relaxation didn't settle. A later comparison, with one spectrum each of MoSSe, WSSe, PtTe₂, phosphorene, arsenene and PbI₂ (such as that of Sakano et al.), was worse: their hole barriers were 0.38 eV off (0.73 for phosphorene), and a change of channel 0.41 eV, against 0.73 for predicting none. Beyond those, only the dichalcogenides of Mo and W, PtSe₂, InSe and GaSe were compared. The other properties, the metallic compounds and most of the other contacts weren't.", "properties": {"electron barrier": {"bar": "missed, with an error of 0.23 eV in a change of contact in spectra, against 0.20 for predicting no change, though it met the bar in devices and, over all the spectra, for a change of channel", "least_change_taken_as_resolved": "0.45 eV"}, "hole barrier": {"bar": "missed, with an error of 0.23 eV in a change of contact in spectra, against 0.20 for predicting no change, though it met the bar in devices and, over all the spectra, for a change of channel", "least_change_taken_as_resolved": "0.45 eV"}}, "failed": {"a barrier's change between two contacts, against spectra": "an error in a change of 0.23 eV, against a bar of 0.40 and 0.20 for predicting no change, though it beat that against devices"}}, "limits": "This is an ideal, clean and static contact to an undoped sheet, unlike a metal that is evaporated straight onto one. The free sheet's edges are moved rigidly, which leaves out the contact's screening of the gap and the mixing of their states. Barriers read from transistors can be far lower. Only pure Fe, Co and Ni have spin, and no charge density wave is looked for, though a contact's free top layer can relax into one. The sheet can shift one thin slab's work function by up to about 0.3 eV.", "definitions": "The electron barrier is the sheet's conduction edge less the Fermi level, and the hole barrier the Fermi level less its valence edge. The spacing is between the two facing planes of atoms. The work of separation parts the two without letting either relax.", "free_sheet": {"structure": "puckered", "lattice_A": [3.532, 4.607], "ionisation_energy_eV": 5.555, "electron_affinity_eV": 3.155}, "values": {"electron_barrier_eV": 0.824, "hole_barrier_eV": 1.575, "work_function_of_slab_underside_eV": 3.863, "vacuum_level_change_on_adding_sheet_eV": 0.212, "rigid_work_of_separation_J_per_m2": 0.445, "spacing_between_outer_planes_A": 3.163}, "cells": [{"contact_thickness": "4 planes", "contact_strains": [0.0123, 0.0084], "area_A2": 65.09, "weight": 0.5, "values": {"electron_barrier_eV": 0.936, "hole_barrier_eV": 1.464, "work_function_of_slab_underside_eV": 4.006, "vacuum_level_change_on_adding_sheet_eV": 0.182, "rigid_work_of_separation_J_per_m2": 0.434, "spacing_between_outer_planes_A": 3.182}, "largest_force_eV_per_A": 0.017, "structure_from_learned_potential": {"cell_A": [[3.532, 0.0, 0.0], [0.0, 18.427, 0.0], [0.0, 0.0, 28.266]], "symbols": ["Ge", "Ge", "S", "S", "Ge", "Ge", "S", "S", "Ge", "Ge", "S", "S", "Ge", "Ge", "S", "S", "Pb", "Pb", "Pb", "Pb", "Pb", "Pb", "Pb", "Pb", "Pb", "Pb", "Pb", "Pb", "Pb", "Pb", "Pb", "Pb", "Pb", "Pb", "Pb", "Pb", "Pb", "Pb", "Pb", "Pb"], "positions_A": [[2.671, 6.406, 18.598], [4.45, 8.784, 21.225], [2.684, 7.183, 20.906], [4.459, 9.459, 18.879], [2.703, 11.076, 18.6], [4.45, 13.378, 21.26], [2.689, 11.774, 20.925], [4.447, 14.023, 18.922], [2.68, 15.625, 18.588], [4.428, 18.0, 21.216], [2.665, 16.4, 20.897], [4.422, 18.67, 18.868], [2.649, 20.287, 18.592], [4.428, 22.576, 21.266], [2.661, 20.974, 20.922], [4.433, 23.23, 18.93], [1.874, 15.342, 15.463], [-0.116, 12.226, 15.554], [1.676, 9.169, 15.466], [-0.099, 6.131, 15.466], [1.917, 3.015, 15.556], [0.106, -0.041, 15.462], [0.0, 16.379, 12.732], [1.766, 13.308, 12.732], [3.532, 10.237, 12.732], [1.766, 7.166, 12.732], [3.532, 4.095, 12.732], [1.766, 1.024, 12.732], [1.766, 17.403, 9.71], [3.532, 14.332, 9.71], [1.766, 11.261, 9.71], [3.532, 8.19, 9.71], [1.766, 5.119, 9.71], [3.532, 2.047, 9.71], [0.0, 0.0, 7.0], [1.766, 15.356, 7.0], [0.0, 12.285, 7.0], [1.766, 9.213, 7.0], [0.0, 6.142, 7.0], [1.766, 3.071, 7.0]]}, "structure_after_dft": {"cell_A": [[3.532, 0.0, 0.0], [0.0, 18.427, 0.0], [0.0, 0.0, 28.266]], "symbols": ["Ge", "Ge", "S", "S", "Ge", "Ge", "S", "S", "Ge", "Ge", "S", "S", "Ge", "Ge", "S", "S", "Pb", "Pb", "Pb", "Pb", "Pb", "Pb", "Pb", "Pb", "Pb", "Pb", "Pb", "Pb", "Pb", "Pb", "Pb", "Pb", "Pb", "Pb", "Pb", "Pb", "Pb", "Pb", "Pb", "Pb"], "positions_A": [[2.662, 6.446, 18.625], [4.443, 8.769, 21.232], [2.677, 7.165, 20.961], [4.452, 9.439, 18.884], [2.687, 11.068, 18.623], [4.451, 13.371, 21.234], [2.684, 11.761, 20.954], [4.454, 14.034, 18.898], [2.687, 15.659, 18.62], [4.439, 17.982, 21.228], [2.673, 16.378, 20.956], [4.43, 18.654, 18.881], [2.662, 20.283, 18.622], [4.431, 22.582, 21.237], [2.665, 20.973, 20.954], [4.428, 23.249, 18.902], [1.799, 15.32, 15.416], [-0.038, 12.236, 15.458], [1.675, 9.163, 15.447], [-0.031, 6.109, 15.418], [1.81, 3.024, 15.459], [0.094, -0.051, 15.444], [0.0, 16.379, 12.686], [1.766, 13.308, 12.686], [3.532, 10.237, 12.686], [1.766, 7.166, 12.686], [3.532, 4.095, 12.686], [1.766, 1.024, 12.686], [1.766, 17.403, 9.746], [3.532, 14.332, 9.746], [1.766, 11.261, 9.746], [3.532, 8.19, 9.746], [1.766, 5.119, 9.746], [3.532, 2.047, 9.746], [0.0, 0.0, 7.035], [1.766, 15.356, 7.035], [0.0, 12.285, 7.035], [1.766, 9.213, 7.035], [0.0, 6.142, 7.035], [1.766, 3.071, 7.035]]}}, {"contact_thickness": "5 planes", "contact_strains": [0.0123, 0.0084], "area_A2": 65.09, "weight": 0.5, "values": {"electron_barrier_eV": 0.713, "hole_barrier_eV": 1.686, "work_function_of_slab_underside_eV": 3.721, "vacuum_level_change_on_adding_sheet_eV": 0.242, "rigid_work_of_separation_J_per_m2": 0.456, "spacing_between_outer_planes_A": 3.144}, "largest_force_eV_per_A": 0.018, "structure_from_learned_potential": {"cell_A": [[3.532, 0.0, 0.0], [0.0, 18.427, 0.0], [0.0, 0.0, 31.073]], "symbols": ["Ge", "Ge", "S", "S", "Ge", "Ge", "S", "S", "Ge", "Ge", "S", "S", "Ge", "Ge", "S", "S", "Pb", "Pb", "Pb", "Pb", "Pb", "Pb", "Pb", "Pb", "Pb", "Pb", "Pb", "Pb", "Pb", "Pb", "Pb", "Pb", "Pb", "Pb", "Pb", "Pb", "Pb", "Pb", "Pb", "Pb", "Pb", "Pb", "Pb", "Pb", "Pb", "Pb"], "positions_A": [[2.67, 9.45, 21.373], [4.408, 11.845, 24.004], [2.647, 10.25, 23.677], [4.397, 12.529, 21.654], [2.625, 14.145, 21.396], [4.412, 16.427, 24.073], [2.644, 14.826, 23.726], [4.423, 17.069, 21.736], [2.663, 18.664, 21.385], [4.45, 21.059, 24.013], [2.683, 19.462, 23.689], [4.463, 21.739, 21.661], [2.706, 23.355, 21.394], [4.447, 25.645, 24.065], [2.687, 24.043, 23.723], [4.439, 26.282, 21.725], [2.044, 15.243, 18.434], [0.198, 12.216, 18.292], [1.916, 9.18, 18.286], [-0.234, 6.03, 18.419], [1.61, 2.991, 18.296], [-0.132, -0.036, 18.29], [0.0, 16.379, 15.529], [1.766, 13.308, 15.529], [3.532, 10.237, 15.529], [1.766, 7.166, 15.529], [3.532, 4.095, 15.529], [1.766, 1.024, 15.529], [1.766, 17.403, 12.665], [3.532, 14.332, 12.665], [1.766, 11.261, 12.665], [3.532, 8.19, 12.665], [1.766, 5.119, 12.665], [3.532, 2.047, 12.665], [0.0, 0.0, 9.721], [1.766, 15.356, 9.721], [0.0, 12.285, 9.721], [1.766, 9.213, 9.721], [0.0, 6.142, 9.721], [1.766, 3.071, 9.721], [1.766, 1.024, 7.0], [3.532, 16.379, 7.0], [1.766, 13.308, 7.0], [0.0, 10.237, 7.0], [1.766, 7.166, 7.0], [0.0, 4.095, 7.0]]}, "structure_after_dft": {"cell_A": [[3.532, 0.0, 0.0], [0.0, 18.427, 0.0], [0.0, 0.0, 31.073]], "symbols": ["Ge", "Ge", "S", "S", "Ge", "Ge", "S", "S", "Ge", "Ge", "S", "S", "Ge", "Ge", "S", "S", "Pb", "Pb", "Pb", "Pb", "Pb", "Pb", "Pb", "Pb", "Pb", "Pb", "Pb", "Pb", "Pb", "Pb", "Pb", "Pb", "Pb", "Pb", "Pb", "Pb", "Pb", "Pb", "Pb", "Pb", "Pb", "Pb", "Pb", "Pb", "Pb", "Pb"], "positions_A": [[2.678, 9.501, 21.357], [4.432, 11.827, 23.973], [2.665, 10.226, 23.692], [4.425, 12.503, 21.625], [2.657, 14.126, 21.355], [4.423, 16.426, 23.98], [2.658, 14.82, 23.687], [4.417, 17.097, 21.646], [2.649, 18.715, 21.36], [4.428, 21.041, 23.975], [2.662, 19.44, 23.695], [4.435, 21.716, 21.627], [2.67, 23.339, 21.355], [4.437, 25.639, 23.979], [2.67, 24.033, 23.686], [4.443, 26.31, 21.644], [1.819, 15.264, 18.232], [0.086, 12.185, 18.211], [1.806, 9.139, 18.196], [-0.042, 6.053, 18.227], [1.683, 2.972, 18.213], [-0.041, -0.071, 18.197], [0.0, 16.379, 15.496], [1.766, 13.308, 15.496], [3.532, 10.237, 15.496], [1.766, 7.166, 15.496], [3.532, 4.095, 15.496], [1.766, 1.024, 15.496], [1.766, 17.403, 12.676], [3.532, 14.332, 12.676], [1.766, 11.261, 12.676], [3.532, 8.19, 12.676], [1.766, 5.119, 12.676], [3.532, 2.047, 12.676], [0.0, 0.0, 9.821], [1.766, 15.356, 9.821], [0.0, 12.285, 9.821], [1.766, 9.213, 9.821], [0.0, 6.142, 9.821], [1.766, 3.071, 9.821], [1.766, 1.024, 7.156], [3.532, 16.379, 7.156], [1.766, 13.308, 7.156], [0.0, 10.237, 7.156], [1.766, 7.166, 7.156], [0.0, 4.095, 7.156]]}}], "run_times": ["starting structure from the learned potential PET-MAD, 2 runs (40 to 46 atoms): 26 to 27 s each on 16 vCPUs (Intel Xeon).", "r²SCAN+rVV10 relaxation in our DFT code, 2 runs (40 to 46 atoms): 192 to 306 s each on 16 vCPUs (AMD EPYC).", "r²SCAN+rVV10 single point in our DFT code, 2 runs (40 to 46 atoms): 77 to 146 s each on 16 vCPUs (AMD EPYC, Intel Xeon).", "r²SCAN+rVV10 single points on the whole and its two parts in our DFT code (40 atoms): 171 s on 16 vCPUs (Intel Xeon).", "r²SCAN+rVV10 single points on the whole and its two parts in our DFT code (46 atoms): 130 s on 16 vCPUs (AMD EPYC)."]}